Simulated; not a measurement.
{"reaction": "CoCp(CO)(N2) → CoCp(CO) + N2", "what": "Loss of N2 from carbonyl(cyclopentadienyl)(dinitrogen)cobalt as a neutral molecule, in the gas", "ligands": {"Cp": "cyclopentadienyl", "CO": "carbonyl", "N2": "dinitrogen"}, "about": "Each species is calculated as one uncharged molecule in vacuum, in its lowest form found, whatever its form in a real solid, liquid or vapour. Molecules are chosen to fill series, and some have never been made.", "series": ["Loss of N2 from MCp(CO)(N2) as a neutral molecule, in the gas", "Loss of L from CoCp(CO)L as a neutral molecule, in the gas"], "method": {"program": "The DFT code, in Gaussian basis sets, with all electrons and scalar relativity (X2C).", "structures": "Shapes, conformers and spins were searched with the learned potential OrbMol-v2. The lowest few of each spin were then relaxed in PBE0-D3(BJ), which also gave the harmonic vibrations. That used x2c-TZVPPall on C and H, and the energies' basis on other atoms.", "energies": "Single points on those structures, each with a search for lower electronic states, in x2c-TZVPPall (quadruple zeta from K on) with added diffuse functions, and with no counterpoise correction. Open shells are unrestricted, and so is a singlet where that lowers it. Each species has the spin that is lowest in ωB97M-V, which is the main method. ωB97M(2) is a double hybrid. Its second-order term can fail badly for a partly filled d shell, above all in the first row.", "CCSD(T)": "On restricted Hartree–Fock orbitals, in x2c-TZVPPall, plus MP2's change on going to x2c-QZVPPall with added diffuse functions. Hf to Hg instead have cc-pwCVTZ-PP and cc-pwCVQZ-PP, with core potentials. The valence is correlated, with any shells just under it, and the rest is frozen. It isn't extrapolated to a complete basis.", "thermal_terms": "An ideal gas at 1 bar, of rigid rotors with PBE0-D3(BJ)'s unscaled harmonic vibrations. The entropy of modes under about 100 cm⁻¹ is damped by Grimme's formula. Only one conformer counts, so entropies and free energies of floppy molecules are rough. All the methods share these terms, and the spin–orbit shift.", "charges_and_bond_orders": "Intrinsic charges and spin populations come from the DFT code's own form of intrinsic atomic orbitals, and bond orders are Wiberg–Mayer indices in similar orbitals.", "spin_orbit_coupling": "Only degenerate radicals' first-order lowering is counted, from their PBE0 orbitals, or for a free atom from the DFT code's built-in PBE atom."}, "check_against_measurements": "On 25 measured binding enthalpies of neutral ligands (mostly CO on transition metals, and amines and ethers on group 13), ωB97M-V is off by a mean of 13 kJ/mol (12%), and misses the marks that were set beforehand. Its changes between like molecules are 52% off, and 23 of the 27 clear ones have the right sign. The other methods' mean errors are PBE0-D3(BJ) 14% (a miss), r²SCAN-D4 17% (a miss), ωB97M(2) 27% (a miss), CCSD(T) 9.9% on 18. CCSD(T)'s leaves out 2 cases with a free Cu atom or opposed spins, withheld by a rule made after this check showed that such values can be far off.", "check_of_the_search": "Of 139 random reactions that were searched again, with 2.5 times the effort and other random starts, 0 of 263 species and 2 of 32 saddles came out over 4 kJ/mol lower. The largest fall in a barrier was 41 kJ/mol (13%). The reaction enthalpies moved by a mean of 0.1 kJ/mol (0.04%). That leaves out 1 whose repeat hadn't ended.", "doubts": ["Some of these results are doubtful; see the notes after them."], "products_less_reactants": {"enthalpy_at_298_K_kJ_per_mol": {"ωB97M-V": 8.8, "PBE0-D3(BJ)": 26.5, "r²SCAN-D4": 78.2, "ωB97M(2)": 170.1, "CCSD(T)": 67.1}, "agreement": "The 5 values agree on its sign. They span 161 kJ/mol, or 1834% of ωB97M-V's.", "its_parts_kJ_per_mol": {"ωB97M-V electronic energy": 17.0, "spin–orbit shift": 0.0, "PBE0-D3(BJ) zero-point energy": -11.9, "heating to 298 K": 3.7}, "PBE0-D3(BJ)_entropy_at_298_K_J_per_mol_K": 160, "ωB97M-V_Gibbs_energy_at_1_bar_kJ_per_mol": {"298 K": -39, "500 K": -72, "700 K": -104}, "D3(BJ)_dispersion's_part_of_PBE0's_value_kJ_per_mol": 8.4}, "the_broken_bond_in_PBE0-D3(BJ)": {"ligand": "N2", "distances_Å": {"Co–N": 1.775}, "bond_order": 0.58, "relaxed_force_constant_N_per_m": 260, "ligand's_intrinsic_charge_e": -0.08, "ligand's_Bader_charge_e": -0.2, "electronic_energy_to_part_the_unrelaxed_fragments_kJ_per_mol": 57, "their_relaxation_afterwards_kJ_per_mol": {"the rest": -21, "the ligand": -1}}, "ceilings_on_the_rate": {"method": "A rough ceiling, as no path was searched: the equilibrium constant, times the rate at which the two products would rejoin if every collision of hard spheres 5 Å across did so, and at most kT/h. A barrier to rejoining, a change of spin or the need to line up makes the real rate lower, perhaps by powers of ten. It's the forward rate alone, in the high-pressure limit, so a small molecule at a reactor's pressure can be far slower, and a surface far faster. The rates aren't checked against measurements, and an error of 10 kJ/mol changes one 8-fold at 300 °C. The methods share their entropies, whose error can be tenfold too, and isn't in the spread.", "200 °C": {"log10_of_the_rate_per_s": {"ωB97M-V": 13.0, "PBE0-D3(BJ)": 13.0, "r²SCAN-D4": 9.7, "ωB97M(2)": -0.5, "CCSD(T)": 10.9}, "spread_across_methods_in_powers_of_ten": 13.5, "at the cap that kT/h sets": ["ωB97M-V", "PBE0-D3(BJ)"]}, "300 °C": {"log10_of_the_rate_per_s": {"ωB97M-V": 13.1, "PBE0-D3(BJ)": 13.1, "r²SCAN-D4": 11.1, "ωB97M(2)": 2.8, "CCSD(T)": 12.2}, "spread_across_methods_in_powers_of_ten": 10.3, "at the cap that kT/h sets": ["ωB97M-V", "PBE0-D3(BJ)"]}, "400 °C": {"log10_of_the_rate_per_s": {"ωB97M-V": 13.1, "PBE0-D3(BJ)": 13.1, "r²SCAN-D4": 12.2, "ωB97M(2)": 5.0, "CCSD(T)": 13.0}, "spread_across_methods_in_powers_of_ten": 8.1, "at the cap that kT/h sets": ["ωB97M-V", "PBE0-D3(BJ)"]}}, "species": [{"species": "CoCp(CO)(N2)", "name": "carbonyl(cyclopentadienyl)(dinitrogen)cobalt", "formula": "C6H5CoN2O", "spin": "singlet", "spins_tried": ["singlet", "triplet"], "electronic_energies_of_other_low_spins_over_this_one_kJ_per_mol": {"triplet": {"ωB97M-V": 13.0, "PBE0-D3(BJ)": 23.4, "r²SCAN-D4": 63.6, "ωB97M(2)": 172.0}}, "starts_relaxed": {"by the learned potential": 29, "by DFT, until clearly higher": 2}, "in_PBE0-D3(BJ)": {"bonds_to_the_centre": [{"ligand": "Cp", "count": 1, "binds": "by 5 of its 5 possible donor atoms", "distances_Å": {"Co–C": [2.03, 2.088, 2.091, 2.096, 2.098]}, "sum_of_those_bonds'_orders": 1.12, "ligand's_intrinsic_charge_e": -0.43}, {"ligand": "CO", "count": 1, "distances_Å": {"Co–C": 1.73}, "bond_order": 0.99, "relaxed_force_constant_N_per_m": 339, "ligand's_intrinsic_charge_e": -0.15}, {"ligand": "N2", "count": 1, "distances_Å": {"Co–N": 1.775}, "bond_order": 0.58, "relaxed_force_constant_N_per_m": 260, "ligand's_intrinsic_charge_e": -0.08}], "angles_degrees": {"C–Co–Cp": [133], "C–Co–N": [95], "Cp–Co–N": [132]}, "centre's_charge_e": {"intrinsic": 0.66, "Bader": 0.67}, "dipole_moment_D": 2.03, "highest_filled_level_eV": -5.75, "orbital_gap_eV": 4.83, "zero_point_energy_kJ_per_mol": 268.3, "entropy_at_298_K_J_per_mol_K": 397, "strongest_harmonic_infrared_bands_[cm⁻¹,km/mol]": [[563, 40], [605, 42], [826, 57], [2102, 985], [2330, 509]], "atoms_Å": "Co 0.000 0.000 0.000; C 1.354 -1.424 0.509; C 1.318 -0.464 1.565; C -0.001 -0.432 2.043; C -0.768 -1.417 1.333; C 0.075 -2.054 0.411; H 2.221 -1.672 -0.083; H 2.138 0.153 1.892; H -0.385 0.225 2.808; H -1.818 -1.616 1.480; H -0.197 -2.837 -0.278; C 0.743 0.454 -1.495; O 1.260 0.729 -2.477; N -1.330 1.170 -0.117; N -2.165 1.889 -0.167"}}, {"species": "CoCp(CO)", "name": "carbonyl(cyclopentadienyl)cobalt", "formula": "C6H5CoO", "spin": "triplet", "⟨S²⟩_in_ωB97M-V": 2.032, "spins_tried": ["singlet", "triplet"], "electronic_energies_of_other_low_spins_over_this_one_kJ_per_mol": {"broken-symmetry singlet (a mixture of spins, with ⟨S²⟩ = 0.99 in ωB97M-V)": {"ωB97M-V": 54.7, "PBE0-D3(BJ)": 51.3, "r²SCAN-D4": 46.6, "ωB97M(2)": 26.5}}, "starts_relaxed": {"by the learned potential": 46, "by DFT, until clearly higher": 2}, "in_PBE0-D3(BJ)": {"bonds_to_the_centre": [{"ligand": "Cp", "count": 1, "binds": "by 5 of its 5 possible donor atoms", "distances_Å": {"Co–C": [2.099, 2.143, 2.143, 2.21, 2.21]}, "sum_of_those_bonds'_orders": 0.86, "ligand's_intrinsic_charge_e": -0.66}, {"ligand": "CO", "count": 1, "distances_Å": {"Co–C": 1.77}, "bond_order": 0.97, "relaxed_force_constant_N_per_m": 302, "ligand's_intrinsic_charge_e": -0.18}], "angles_degrees": {"C–Co–Cp": [139]}, "centre's_charge_e": {"intrinsic": 0.84, "Bader": 0.7}, "centre's_intrinsic_spin_population": 1.93, "dipole_moment_D": 1.11, "highest_filled_level_eV": -6.14, "orbital_gap_eV": 4.41, "zero_point_energy_kJ_per_mol": 241.5, "entropy_at_298_K_J_per_mol_K": 366, "strongest_harmonic_infrared_bands_[cm⁻¹,km/mol]": [[529, 24], [806, 78], [815, 26], [1028, 41], [2118, 1135]], "atoms_Å": "Co 0.000 0.000 0.000; C -2.056 0.420 0.051; C -1.774 -0.519 1.085; C -1.314 -1.710 0.483; C -1.310 -1.521 -0.924; C -1.768 -0.213 -1.192; H -2.470 1.408 0.183; H -1.896 -0.351 2.144; H -1.008 -2.604 1.003; H -1.001 -2.246 -1.661; H -1.885 0.229 -2.170; C 1.683 -0.542 -0.069; O 2.734 -0.984 -0.126"}}, {"species": "N2", "name": "nitrogen", "formula": "N2", "smiles": "N#N", "spin": "singlet"}], "notes_on_the_results": {"doubts": ["ωB97M-V's reaction energy is 58 kJ/mol below CCSD(T)'s 75 (both electronic), so the main value is unsure.", "The reaction energy by ωB97M(2) lies 92 kJ/mol outside the range of ωB97M-V, PBE0-D3(BJ) and r²SCAN-D4. Either side may be wrong, as where one determinant describes a species badly.", "In ωB97M-V the triplet of CoCp(CO)(N2) is only 13 kJ/mol higher, which is too little to be sure of its spin.", "CCSD(T) is unsure for CoCp(CO)(N2), whose T1 diagnostic is 0.044.", "CCSD(T) is unsure for CoCp(CO), whose T1 diagnostic is 0.040."]}, "run_times": ["search over shapes, conformers and spins, with the learned potential OrbMol-v2, 3 runs (2 to 15 atoms): 12 to 91 s each on 4 vCPUs (AMD EPYC).", "PBE0-D3(BJ) relaxations and vibrations, in the DFT code, 2 runs (13 to 15 atoms): 352 to 1,180 s each on 8 vCPUs (AMD EPYC).", "single points in four functionals, with PBE0's charges and bond orders, in the DFT code, 4 runs (13 to 15 atoms): 175 to 763 s each on 8 vCPUs (AMD EPYC).", "PBE0-D3(BJ) relaxations and vibrations, in the DFT code (2 atoms): 4 s on 4 vCPUs (AMD EPYC).", "single points in four functionals, with PBE0's charges and bond orders, in the DFT code (2 atoms): 9 s on 4 vCPUs (AMD EPYC).", "CCSD(T) in a triple-zeta basis, and MP2 in a quadruple-zeta one, in the DFT code (15 atoms): 897 s on 16 vCPUs (AMD EPYC).", "CCSD(T) in a triple-zeta basis, and MP2 in a quadruple-zeta one, in the DFT code, in which at least one calculation stopped for want of memory (13 atoms): 316 s on 16 vCPUs (AMD EPYC).", "CCSD(T) in a triple-zeta basis, and MP2 in a quadruple-zeta one, in the DFT code (13 atoms): 749 s on 32 vCPUs (AMD EPYC).", "CCSD(T) in a triple-zeta basis, and MP2 in a quadruple-zeta one, in the DFT code (2 atoms): 3 s on 4 vCPUs (AMD EPYC).", "PBE0-D3(BJ) single points of the two unrelaxed fragments, in the DFT code (13 atoms): 25 s on 4 vCPUs (AMD EPYC)."]}